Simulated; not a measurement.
{"formula": "HfTiFeRu", "space_group": "P4mm", "property": "magnetic ground state among collinear orders", "method": {"name": "r²SCAN", "program": "dft", "known_error": "On metals of V to Ni other than oxides and halides in our tests, it told rightly whether a magnet has a net moment or is an antiferromagnet in 82 of 96, made strong magnets' net moments 14% too large on average, and gave moments to 13 of 22 that have no magnetic order. Its competing phases and elements may have used any of our builds. Put on one zero, their energies agreed within 0.13 meV per atom in nine of ten, but about one magnetic run in fifty ended in another state."}, "notes": ["The moments are spins alone, and a site's is that within a sphere whose radius is about 0.4 of its atom's shortest bond.", "The values with spin–orbit coupling rest on a further run, with no atom moved and the spins started along c. All the others leave it out.", "r²SCAN puts the magnetic metals Cr, Fe and Co too low in energy beside many of their compounds, so one that has been made can seem unstable, most of all where that element is among its competing phases.", "Plain r²SCAN's moments in the antiferromagnetic metals that we tested were about right where the measured ones are large, but 1 to 2 μB too high where those are about 2 μB or less. Plain r²SCAN also gives moments, small or large, to many metals that have no magnetic order."], "caution": "Some of these results are doubtful; see the notes after them.", "values": {"magnetic_order": "antiferromagnetic", "kind_of_order_is_decided_in_this_method": true, "net_moment_μB_per_formula_unit": 0.0, "site_moments_μB": {"Hf": [0.15, -0.15], "Ti": [0.34, -0.34], "Fe": [1.24, -1.24]}, "with_spin_orbit": {"sizes_of_spin_moments_μB": {"Hf": 0.15, "Ti": 0.34, "Fe": 1.27}}, "without_it_on_the_same_k_points": {"sizes_of_spin_moments_μB": {"Hf": 0.15, "Ti": 0.34, "Fe": 1.27}}, "list_of_orders": [{"order": "the ground state's order (spins opposed in none of the Fe–Fe pairs at 3.11 Å, all at 6.19 Å and none at 6.22 Å)", "energy_meV_per_magnetic_atom": -8.2}, {"order": "parallel spins on Fe", "energy_meV_per_magnetic_atom": 0}, {"order": "spins opposed in half of the Fe–Fe pairs at 3.11 Å, all at 6.19 Å and none at 6.22 Å (0.9 μB on Fe)", "energy_meV_per_magnetic_atom": 23}, {"order": "spins opposed in half of the Fe–Fe pairs at 3.11 Å, none at 6.19 Å and none at 6.22 Å (0.8 μB on Fe)", "energy_meV_per_magnetic_atom": 27}]}, "structure": {"cell": {"a": 3.116, "c": 6.181}, "sites": [["Hf", "1a", 0, 0, 0], ["Ti", "1a", 0, 0, 0.4864], ["Fe", "1b", 0.5, 0.5, 0.2544], ["Ru", "1b", 0.5, 0.5, 0.7304]], "relaxed_in": "r²SCAN", "starting_structure": "a calculated one from the Alexandria database"}, "ground_state": {"method": "r²SCAN", "program": "dft", "energy_above_hull_meV_per_atom": 67}, "notes_on_the_results": {"notes": ["By their coarse meshes of k-points, the list's energies can be several meV off.", "Spins are parallel out to 4.41 Å, and opposed in all of the Fe–Fe pairs at 6.18 Å and in none at 6.23 Å. The spins form alternating (001) layers, 6.2 Å apart.", "This is the lowest state found from 13 collinear starts. The list's distances and energies, per Fe, are from rougher runs with fewer k-points, on the structure relaxed from parallel spins. With the two compared states relaxed and with the full k-points, this state lies 6.2 meV per Fe below the state whose large Fe spins are parallel. The list leaves out the state without moments, which lies at +43."]}}